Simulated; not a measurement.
{"material": "amorphous SiO₂/largely crystalline HfO₂ with an oxide layer of Th, at 3.6×10¹⁴ cations/cm²", "family": "thinner and thicker dipole layers between amorphous silica and largely crystalline hafnia", "design": {"dopant": "Th", "codopant": null, "share": 50, "cations": 4}, "added_cations_1e14_per_cm2": {"Th": 3.63}, "method": "Learned potentials made this structure. NEP89 quenched the two films, and PET-MAD relaxed them, and then, with every mass set to 25 u, melted the middle of the stack at 5000 K, held it at 3200 K for 4.5 ps, cooled it to 1400 K in 9 ps and then to 100 K, and relaxed it. r²SCAN at 500 eV (PAW, Γ point, dipole correction) then relaxed it for up to 12 steps, towards 0.12 eV/Å. Atoms tagged 0 stayed where the potentials put them, and those tagged 2 moved as one body. The undoped stacks' and crystalline oxides' values were calculated beforehand in the DFT code, with the same PAW files. A threshold shift is the vacuum step of a blank, which is the same stack with a layer of HfO₂, less this stack's. The blank's layer has as many cations as this one. What HSE06 adds to the blank is taken from a blank with eight. No cell was tested for whether bonds still join the silica to the hafnia.", "check_against_measurements": "At this dose the method failed its check. With La, Al and Y, mean shifts from the blank were 0.165 V off, where predicting no shift gives 0.166, though the three came out in the measured order. From the stack with no layer, which wasn't the check's zero, they were 0.05 V off. The measured values were interpolated or scaled from other doses, and the other elements and quantities are unchecked at this one. No measured shift was compared for Th.", "limits": "There is no silicon channel, gate metal or fixed charge, and the layer was put at the interface by hand. The potentials have no explicit long-range electrostatics. PET-MAD's energies favour large dipoles more than r²SCAN's do, so it probably exaggerates differences between layers. The slab's free faces can set its gap. The melt's height is fixed by an assumed volume for each oxide, which the added thickness mostly repeats.", "note": "This is one small glass. Its step scatters from glass to glass by 0.6 to 1.2 V, depending on the layer, so only the mean of many is a prediction. A state's shares are as the DFT code divides it among the atoms, and another division would give other shares.", "zero_of_the_shifts": "The blank only adds HfO₂ to HfO₂, which should shift nothing, yet its vacuum step lies 0.21 ± 0.05 V from that of the stack with no layer, for an unknown cause. So the zero of these shifts is unsure by about that much, and those from the blank were mostly more negative than the measured ones.", "threshold_shift_of_all_cells_V": {"mean": -0.391, "standard_error": 0.071, "cells": 128, "mean_from_the_stack_with_no_layer": -0.178}, "r2SCAN": {"vacuum_step_hafnia_less_silica_eV": -1.412, "slab_gap_eV": 4.467, "highest_filled_state_shares": {"O": 0.94, "Si": 0.02, "Hf": 0.0, "Th": 0.04}, "lowest_empty_state_shares": {"O": 0.4, "Si": 0.0, "Hf": 0.6, "Th": 0.0}, "threshold_shift_V": 0.162, "largest_force_left_eV_per_angstrom": 0.118, "dopants": {"Th": {"effective_coordination_number": 5.43, "oxygen_bond_angstrom": 2.328, "share_of_its_oxygens_on_Si": 0.61, "share_of_its_oxygens_on_Hf": 0.5}}, "Si_O_Si_bridges": 42, "oxygens_on_one_Si": 12, "O_O_bonds": 0}, "structure_from_the_learned_potentials": {"cell_angstrom": [10.5, 10.5, 28.0], "elements": "O O Si O O O O O O Si Si Si Si O O Si O Si O O O Si Si O O Si O O Si O O O O Si O Si Si O O Si O O O O O O O O Si O O O Si O O O O Si Si Si Si O Si Si O O O O O Si O O Hf O O Hf O Hf Hf O O O Hf Hf O O Hf O Hf O Hf O O O Hf O Hf O O O O O Hf O O O O O O O O O O O O O O O O Hf O O Hf Hf O O O Hf O O Hf Hf O O O Hf O O Hf Hf O Hf Hf Hf Th O O O O Th Th Th O O O O", "tags": "110010010100100011101110111010101001111001101001011001010110000100111010212121212121211122222212111112212222111211112111111211222211222212212122111111111111", "positions_angstrom": [[0.534, 5.814, 13.194], [4.404, 8.678, 9.802], [0.344, 5.976, 6.147], [9.718, 9.804, 5.336], [4.645, 3.118, 10.856], [4.152, 6.838, 7.834], [7.251, 0.693, 5.22], [9.656, 6.608, 11.109], [0.529, 8.757, 7.454], [5.969, 0.12, 13.22], [0.458, 9.596, 8.826], [3.5, 6.407, 6.407], [6.173, 6.387, 11.247], [6.832, 5.11, 6.697], [0.654, 3.058, 7.878], [5.507, 4.121, 6.565], [7.123, 0.295, 9.606], [1.566, 9.4, 11.609], [8.178, 5.969, 9.007], [6.113, 8.684, 7.839], [9.052, 7.743, 13.505], [5.564, 3.797, 9.673], [8.718, 7.255, 9.949], [4.323, 5.068, 5.95], [3.119, 9.287, 12.02], [1.371, 1.872, 11.955], [6.565, 5.503, 12.532], [5.189, 3.599, 8.073], [0.278, 2.086, 9.117], [5.562, 2.706, 5.693], [7.25, 7.5, 10.695], [8.28, 10.356, 7.423], [8.225, 1.835, 11.675], [6.818, 10.139, 8.106], [4.544, 0.043, 5.303], [10.198, 7.075, 12.574], [4.295, 2.656, 12.384], [5.688, 9.57, 14.409], [1.523, 9.284, 9.985], [5.759, 1.071, 5.857], [3.595, 9.379, 7.454], [4.936, 7.298, 11.891], [6.958, 3.017, 9.765], [9.48, 6.137, 7.076], [0.608, 2.75, 13.086], [8.721, 3.647, 7.427], [3.735, 7.748, 5.445], [1.12, 2.425, 10.444], [0.486, 8.895, 5.82], [9.222, 1.971, 9.375], [7.585, 0.276, 13.535], [1.92, 6.02, 6.624], [4.563, 8.34, 8.258], [8.468, 7.784, 17.139], [1.916, 9.595, 5.375], [5.657, 5.382, 10.058], [0.292, 7.362, 5.25], [4.524, 8.799, 11.399], [8.844, 4.689, 15.658], [8.717, 0.44, 5.952], [3.476, 9.358, 5.826], [0.119, 4.393, 5.668], [10.071, 3.192, 6.662], [7.826, 1.705, 10.122], [9.642, 1.796, 5.95], [0.574, 0.648, 8.45], [5.606, 9.92, 11.804], [2.937, 1.804, 12.267], [5.4, 1.67, 13.119], [8.234, 5.179, 7.564], [9.515, 8.64, 9.438], [5.866, 0.78, 7.453], [6.632, 5.81, 21.254], [10.138, 5.495, 19.072], [4.883, 6.924, 20.963], [6.604, 6.739, 17.491], [6.63, 4.437, 22.726], [4.93, 4.096, 18.63], [1.384, 3.147, 22.354], [4.787, 0.154, 17.21], [3.134, 4.438, 22.724], [6.585, 2.91, 18.992], [8.383, 8.397, 22.35], [3.199, 1.481, 17.538], [1.385, 9.652, 20.767], [1.402, 5.37, 17.094], [8.393, 3.839, 18.749], [8.317, 2.304, 17.27], [3.131, 5.81, 21.251], [3.132, 9.687, 22.726], [10.133, 0.564, 21.25], [10.132, 4.44, 22.726], [3.133, 1.997, 22.78], [6.633, 7.246, 22.778], [1.37, 9.389, 18.599], [1.384, 4.401, 20.77], [10.26, 6.764, 17.483], [6.717, 6.897, 15.39], [9.694, 0.757, 15.283], [6.634, 5.463, 19.123], [10.269, 2.978, 18.687], [8.381, 4.402, 20.771], [8.383, 3.146, 22.353], [3.08, 8.251, 18.837], [10.133, 1.998, 22.778], [3.132, 7.246, 22.776], [4.883, 1.675, 20.963], [10.133, 7.249, 22.778], [7.657, 10.23, 16.902], [10.159, 8.269, 18.917], [9.96, 3.464, 15.571], [8.381, 9.651, 20.766], [4.885, 7.834, 17.175], [10.0, 0.293, 18.766], [3.198, 6.024, 15.258], [3.104, 0.273, 19.163], [8.382, 6.926, 20.962], [5.082, 5.32, 17.008], [6.643, 8.219, 18.924], [6.521, 1.387, 17.536], [1.388, 7.894, 17.059], [6.632, 0.254, 19.173], [10.344, 1.584, 17.018], [6.632, 0.561, 21.253], [7.684, 4.142, 14.672], [4.906, 2.644, 17.066], [10.132, 9.69, 22.719], [1.384, 8.397, 22.35], [4.882, 9.648, 20.769], [1.384, 1.678, 20.963], [8.372, 9.349, 18.627], [1.456, 4.079, 18.64], [4.884, 4.399, 20.768], [6.633, 1.996, 22.779], [6.633, 9.688, 22.725], [4.883, 8.394, 22.352], [3.202, 5.526, 18.984], [8.382, 1.677, 20.962], [3.132, 0.561, 21.254], [3.155, 6.741, 17.286], [1.382, 6.926, 20.961], [4.843, 9.277, 18.676], [10.132, 5.812, 21.254], [4.884, 3.146, 22.352], [8.905, 2.116, 13.719], [3.164, 2.964, 18.945], [1.666, 2.762, 16.839], [4.001, 3.892, 13.416], [9.869, 5.953, 15.544], [5.461, 5.363, 14.428], [1.466, 4.666, 14.731], [7.858, 8.922, 14.947], [1.529, 0.262, 17.109], [0.868, 0.32, 12.032], [0.8, 8.241, 12.35], [8.187, 5.059, 17.13]]}, "structure_after_r2SCAN": {"cell_angstrom": [10.5, 10.5, 28.0], "elements": "O O Si O O O O O O Si Si Si Si O O Si O Si O O O Si Si O O Si O O Si O O O O Si O Si Si O O Si O O O O O O O O Si O O O Si O O O O Si Si Si Si O Si Si O O O O O Si O O Hf O O Hf O Hf Hf O O O Hf Hf O O Hf O Hf O Hf O O O Hf O Hf O O O O O Hf O O O O O O O O O O O O O O O O Hf O O Hf Hf O O O Hf O O Hf Hf O O O Hf O O Hf Hf O Hf Hf Hf Th O O O O Th Th Th O O O O", "tags": "110010010100100011101110111010101001111001101001011001010110000100111010212121212121211122222212111112212222111211112111111211222211222212212122111111111111", "positions_angstrom": [[0.751, 5.698, 13.034], [4.366, 8.669, 9.793], [0.344, 5.976, 6.147], [9.718, 9.804, 5.336], [4.711, 2.994, 10.807], [4.152, 6.838, 7.834], [7.251, 0.693, 5.22], [9.746, 6.474, 11.011], [0.529, 8.757, 7.454], [6.013, -0.044, 13.206], [0.458, 9.596, 8.826], [3.5, 6.407, 6.407], [6.175, 6.298, 11.28], [6.832, 5.11, 6.697], [0.654, 3.058, 7.878], [5.507, 4.121, 6.565], [7.126, 0.275, 9.601], [1.541, 9.294, 11.584], [8.154, 5.977, 8.987], [6.113, 8.684, 7.839], [9.082, 7.358, 13.476], [5.605, 3.752, 9.656], [8.741, 7.208, 9.96], [4.323, 5.068, 5.95], [3.072, 9.122, 12.041], [1.526, 1.724, 11.83], [6.497, 5.363, 12.551], [5.189, 3.599, 8.073], [0.3, 2.083, 9.107], [5.562, 2.706, 5.693], [7.31, 7.395, 10.798], [8.28, 10.356, 7.423], [8.179, 1.691, 11.686], [6.818, 10.139, 8.106], [4.544, 0.043, 5.303], [10.278, 6.88, 12.496], [4.342, 2.406, 12.271], [5.646, 9.442, 14.397], [1.532, 9.243, 9.962], [5.759, 1.071, 5.857], [3.595, 9.379, 7.454], [4.932, 7.22, 11.838], [7.016, 3.004, 9.733], [9.48, 6.137, 7.076], [0.868, 2.602, 13.009], [8.721, 3.647, 7.427], [3.735, 7.748, 5.445], [1.228, 2.382, 10.386], [0.486, 8.895, 5.82], [9.262, 1.973, 9.438], [7.64, -0.069, 13.48], [1.92, 6.02, 6.624], [4.563, 8.34, 8.258], [8.593, 7.2, 17.004], [1.916, 9.595, 5.375], [5.674, 5.325, 10.061], [0.292, 7.362, 5.25], [4.49, 8.706, 11.389], [9.023, 4.11, 15.53], [8.717, 0.44, 5.952], [3.476, 9.358, 5.826], [0.119, 4.393, 5.668], [10.071, 3.192, 6.662], [7.837, 1.672, 10.124], [9.642, 1.796, 5.95], [0.574, 0.648, 8.45], [5.572, 9.828, 11.784], [3.085, 1.439, 12.016], [5.48, 1.538, 13.106], [8.234, 5.179, 7.564], [9.51, 8.617, 9.459], [5.866, 0.78, 7.453], [6.779, 5.157, 21.131], [10.275, 4.879, 18.935], [5.03, 6.271, 20.84], [6.766, 6.145, 17.407], [6.778, 3.784, 22.603], [5.074, 3.467, 18.51], [1.531, 2.494, 22.231], [4.947, -0.456, 17.14], [3.281, 3.785, 22.602], [6.725, 2.287, 18.869], [8.53, 7.744, 22.227], [3.34, 0.863, 17.426], [1.532, 8.999, 20.644], [1.554, 4.791, 16.956], [8.538, 3.228, 18.617], [8.459, 1.716, 17.139], [3.279, 5.157, 21.129], [3.279, 9.034, 22.603], [10.28, -0.089, 21.127], [10.28, 3.787, 22.604], [3.28, 1.344, 22.658], [6.78, 6.594, 22.656], [1.502, 8.774, 18.474], [1.531, 3.748, 20.647], [10.382, 6.165, 17.356], [6.761, 6.375, 15.303], [9.904, 0.204, 15.167], [6.798, 4.832, 19.007], [10.406, 2.369, 18.589], [8.528, 3.749, 20.648], [8.53, 2.493, 22.231], [3.204, 7.633, 18.73], [10.28, 1.345, 22.655], [3.279, 6.593, 22.654], [5.03, 1.022, 20.841], [10.28, 6.596, 22.655], [7.811, 9.65, 16.778], [10.292, 7.64, 18.797], [10.157, 2.923, 15.47], [8.528, 8.998, 20.643], [5.033, 7.223, 17.115], [10.147, -0.329, 18.665], [3.429, 5.552, 15.179], [3.243, -0.361, 19.045], [8.529, 6.273, 20.84], [5.278, 4.697, 16.901], [6.803, 7.603, 18.835], [6.664, 0.79, 17.422], [1.511, 7.3, 16.934], [6.802, -0.367, 19.051], [10.507, 0.992, 16.917], [6.779, -0.092, 21.131], [7.875, 3.586, 14.52], [5.044, 2.042, 16.926], [10.279, 9.037, 22.597], [1.531, 7.744, 22.227], [5.029, 8.995, 20.646], [1.531, 1.025, 20.84], [8.517, 8.738, 18.508], [1.604, 3.459, 18.491], [5.031, 3.746, 20.645], [6.781, 1.344, 22.657], [6.78, 9.035, 22.602], [5.03, 7.741, 22.23], [3.354, 4.893, 18.862], [8.53, 1.024, 20.84], [3.279, -0.092, 21.131], [3.28, 6.162, 17.197], [1.529, 6.274, 20.839], [4.984, 8.66, 18.576], [10.279, 5.159, 21.131], [5.031, 2.492, 22.229], [9.206, 1.571, 13.605], [3.322, 2.334, 18.839], [1.801, 2.146, 16.794], [3.866, 3.568, 13.31], [9.997, 5.409, 15.372], [5.605, 4.701, 14.454], [1.608, 4.384, 14.504], [7.741, 8.428, 14.838], [1.671, -0.354, 17.001], [0.832, 0.246, 11.979], [0.685, 8.212, 12.333], [8.355, 4.477, 16.993]]}, "run_times": ["melt and quench of 2 cells with the learned potential PET-MAD, 64 runs (156 atoms): 2,173 to 4,870 s each on 4 vCPUs (AMD EPYC, Intel Xeon).", "r²SCAN relaxation, 128 runs (156 atoms): 116 to 802 s each on 16 vCPUs (AMD EPYC, Intel Xeon).", "HSE06 single point, 4 runs (156 atoms): 356 to 681 s each on 16 vCPUs (AMD EPYC, Intel Xeon)."]}